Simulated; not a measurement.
{"stack_from_the_bottom_up": "Ru(0001) | about 3 Si atoms per nm² | Ru(0001)", "subject": "The electrical resistance and the adhesion of a join that holds foreign atoms, such as an etch, a precursor or the air leaves, as at the floor of a via in a chip's wiring.", "series": ["Conductors on both sides of about 3 Si atoms per nm² (what changes is the conductor)", "Si between two crystals of Ru(0001) (what changes is its amount)", "About 3 foreign atoms per nm² between two crystals of Ru(0001) (what changes is their element)"], "method": {"structure": "Plane-wave PAW r²SCAN in our DFT code, at 0 K, with a smooth cutoff centred on 450 eV and no spin–orbit coupling. The slab has 90 atoms and 57 Å², with vacuum beyond it and a dipole correction. Its crystals share one plane lattice, at which each bulk was relaxed along the normal. Each lead's outer planes keep that bulk's spacing, and the upper ones move as one block. The rest was relaxed with 12 k-points in the plane and 0.2 eV of Gaussian smearing, without spin.", "search": "The learned potentials PET-MAD-XS and PET-MAD proposed forms, in 1,170 relaxations and short anneals. Those varied each crystal's translation and twin, the foreign atoms' places, and the number of each lead's atoms at its face (by whole formula units), which come from or go to its bulk. 3 of 4 independent searches ended within 0.01 J/m² of PET-MAD's lowest. r²SCAN relaxed 8 forms, and the lowest that kept both leads' crystals whole is given, whose start PET-MAD had put 0.03 J/m² over its own. The faces, their orientation and the repeat were chosen, and the foreign atoms were kept at the join and from forming a gas's molecules, so their loss wasn't tried.", "resistance": "Landauer transmission at zero bias between two semi-infinite perfect crystals, from plane-wave PAW DFT in our DFT code, in r²SCAN, PBEsol and LAK (the meta-GGA of Lebeda, Aschebrock and Kümmel), all on one structure. The junction's potential comes from a slab of 189 atoms, with about 15 Å or more of each crystal, k-points that span 38 Å or more, a Gaussian smearing of 0.1 eV and no search for lower electronic states. Each crystal's potential comes from a bulk run of its own. The plane waves fade out smoothly around 450 eV in r²SCAN, 360 eV in PBEsol and 570 eV in LAK. The conductance per area, G, is averaged over the electrons' energies at 300 K, with the atoms at rest, and is summed over 100 inequivalent k-points in r²SCAN, on a fixed mesh of 14×14. With G₁ and G₂ the perfect crystals' ballistic conductances, the specific resistance is 1/G − (1/G₁ + 1/G₂)/2, a formula that takes the arriving electrons' directions to be randomised. 1 fΩ m² is 10⁻¹⁵ Ω m².", "adhesion": "The work of separation is the least that was found for a cut at the join, with the foreign atoms free to take any place on either face, so a fast crack may need more. The leads' atoms only relax after each such move, though that can rebuild a face. None comes from or goes to the bulk on parting, so the faces keep any vacancies of the join. The potentials relaxed 695 partings, and r²SCAN their best 6. Those came from two independent searches, whose works agreed within 0.01 J/m². They tried other places for the foreign atoms only in cuts that ran among them or within about a plane of the nearest, though then from any depth, and only relaxed the other cuts. Each half keeps the stack's plane lattice, and was shaken and relaxed by r²SCAN, with no other search for reconstructions. The energies are single points with 28 k-points and 0.15 eV of smearing, extrapolated to none, each with a search for lower electronic states, which tries other magnetic orders in r²SCAN only. PBEsol and RPBE use r²SCAN's structures, scaled evenly to their own mean volume of the two leads."}, "checks_and_errors": {"resistance": "This method missed its lab check. On sharp joins of 27 pairs of elemental metals, the main method differed from the resistances measured in cold, mostly sputtered multilayers by a factor of 1.8 on average, with 16 too high, and several off by over threefold. A magnet counted by a quarter of the sum of its two spins' resistances. Without the 4 pairs that mix most in those samples the mean factor was 1.6. Where two pairs' measurements differ by over 75%, it ordered them rightly 83% of the time. Through a layer of h-BN it was many orders of magnitude under the one measurement, whose transferred sheet may not have been in clean contact. We found no usable measurement for a conducting liner, a residue or a compound's join. As a second code, SIESTA with TBtrans repeated 88 of our smaller junctions in PBEsol, on the same structures and by the same formula. Of those, 53 had a liner or residue, and 81 were drawn at random. It gave no result on 2 more. It hadn't finished 2 more. Our DFT code's whole resistance differed from SIESTA's by a median 1.9%, and by at most 17%.", "adhesion": "Works of adhesion missed our lab check, on 12 similar pairs, nearly all with Cu. Clean cells at 0 K differed from the measurements, most of which were made hot, by 99% of their size on average (10 too high).", "our_tests_of_these_stacks": "In 12 stacks, longer leads with refined k-points moved the resistance by under 4%, but by 9% through graphene. In eight, denser k-points moved the work by under 1%. The structure is far less sure. Nearly tied forms have differed twofold in resistance. In ten such joins a repeat of 1.6 to 2 times the area, with nearly the same amount, changed the resistance by a median 11% and by up to 33%. It changed the work by a median 11% and by up to 43%, except that the weakest join's doubled. Those changes include any misses of the searches. In 12 drawn at random, a search of twice the effort from another seed ended over 0.01 J/m² lower twice and higher twice, by up to 0.09 J/m² (about 4% of a typical work). ", "limits": "A join with foreign atoms is in the lowest form that was found with the conductors' faces free to rearrange, and not as a process would leave it. Leads of one conductor are aligned or twinned, so their clean join has no ordinary grain boundary and little or no resistance, whereas two conductors' has its own. The repeat is too small for wide islands. Semilocal functionals can make an oxide or a halide conduct too well."}, "layers_in_r²SCAN": {"lower Ru": {"crystal": "hcp", "surface_cells": 9, "principal_strains_in_the_plane_percent": [0.0, 0.0], "strain_along_the_normal_percent": 0.0}, "Si": {"atoms": {"Si": 2}, "atoms_per_nm2": 3.5, "range_of_their_heights_A": 0.0}, "upper Ru": {"crystal": "hcp", "surface_cells": 9, "principal_strains_in_the_plane_percent": [0.0, 0.0], "strain_along_the_normal_percent": 0.0, "least_angle_between_its_closest_rows_and_those_of_the_crystal_below_deg": 0}, "the_conductor's_atoms_at_the_join_beyond_two_perfect_faces": -2}, "resistance": {"by_method": {"r²SCAN": {"specific_resistance_fOhm_m2": 0.453, "conductance_per_fOhm_m2": 0.9597, "perfect_crystal's_ballistic_conductance_per_fOhm_m2": 1.7, "percent_of_channels_reflected": 43.5, "change_in_the_resistance_on_every_other_k_point_percent": -3.1}, "PBEsol": {"specific_resistance_fOhm_m2": 0.456, "conductance_per_fOhm_m2": 0.9542, "perfect_crystal's_ballistic_conductance_per_fOhm_m2": 1.69, "percent_of_channels_reflected": 43.5, "change_in_the_resistance_on_every_other_k_point_percent": -2.9}, "LAK": {"specific_resistance_fOhm_m2": 0.453, "conductance_per_fOhm_m2": 0.9632, "perfect_crystal's_ballistic_conductance_per_fOhm_m2": 1.71, "percent_of_channels_reflected": 43.6, "change_in_the_resistance_on_every_other_k_point_percent": -3.9}}, "range_across_methods_as_percent_of_their_mean": 0.8, "what_it_adds_to_a_via_of_10_by_10_nm_in_r²SCAN_ohm": 4.53}, "adhesion": {"the weakest cut": {"work_of_separation_J_m2": {"r²SCAN": 4.98, "PBEsol": 5.35, "RPBE": 4.19}, "Si_atoms_on_each_half": {"lower": 1, "upper": 1}, "outer_layers_of_each_relaxed_half_ending_at_its_face": {"lower": "9 Ru / 9 Ru / 8 Ru + 1 Si", "upper": "9 Ru / 8 Ru + 1 Si"}, "work_functions_of_the_parted_faces_in_r²SCAN_eV": {"lower half": 4.97, "upper half": 4.98}}}, "the_last_work_in_two_codes_by_r²SCAN_on_the_relaxation's_k_points_J_m2": {"VASP": 4.97, "our DFT code": 4.97}, "other_low_forms": [{"r²SCAN_energy_over_the_given_form_J_m2": 0.036, "r²SCAN_specific_resistance_fOhm_m2": 0.39}], "with_copper_for_comparison": {"Cu(111) | about 3 Si atoms per nm² | Cu(111)": {"specific_resistance_fOhm_m2": {"r²SCAN": 0.135, "PBEsol": 0.127, "LAK": 0.147}, "work_of_separation_J_m2": {"r²SCAN": 2.9, "PBEsol": 3.07, "RPBE": 2.08}}}, "bonds_and_charges_in_r²SCAN": {"Si": {"its_atoms": {"Si": {"atoms": 2, "mean_bader_charge_e": 0.33}}, "their_neighbours": {"Si-Ru": {"shortest_A": 2.61, "within_3.07_A": {"for_each_atom": 12.0, "mean_A": 2.67}}}, "the_leads'_atoms_that_it_touches_beyond_that_range": {"Ru": {"atoms": 18, "mean_bader_charge_e": -0.04}}}, "the leads' deeper relaxed planes": {"lower Ru": {"Ru": {"atoms": 18, "mean_bader_charge_e": 0.0}}, "upper Ru": {"Ru": {"atoms": 12, "mean_bader_charge_e": 0.0}}}, "net_bader_charge_e_per_nm2": {"Si": 1.2}}, "notes": ["From the bottom up, the repeat's layers of atoms around the Si are 9 Ru / 7 Ru + 2 Si / 9 Ru, with 2.1 and 2.1 Å between their mean heights. The plane there that the fewest bonds between the leads' atoms cross has 78% as many as in the lower crystal, counting a bond as fading from 2.72 to 3.04 Å.", "On parting, 1 Ru of the leads moved by over 1 Å (up to 2.7), and the work includes whatever that rebuilding gains."], "structure": {"about": "The relaxed slab. Its first 18 atoms and its next 18 are perfect crystal, which the lower and the upper lead continue.", "cell_A": [[8.1127, 0.0, 0.0], [-4.0563, 7.0258, 0.0], [0.0, 0.0, 33.0]], "atoms_A": [["Ru", 0.0, 0.0, 8.631], ["Ru", -1.352, 2.342, 8.631], ["Ru", -2.704, 4.684, 8.631], ["Ru", 2.704, 0.0, 8.631], ["Ru", 1.352, 2.342, 8.631], ["Ru", 0.0, 4.684, 8.631], ["Ru", 5.408, 0.0, 8.631], ["Ru", 4.056, 2.342, 8.631], ["Ru", 2.704, 4.684, 8.631], ["Ru", -2.704, 6.245, 6.5], ["Ru", 0.0, 1.561, 6.5], ["Ru", -1.352, 3.903, 6.5], ["Ru", 0.0, 6.245, 6.5], ["Ru", 2.704, 1.561, 6.5], ["Ru", 1.352, 3.903, 6.5], ["Ru", 2.704, 6.245, 6.5], ["Ru", 5.408, 1.561, 6.5], ["Ru", 4.056, 3.903, 6.5], ["Ru", 2.704, 6.244, 23.529], ["Ru", 5.408, 1.56, 23.529], ["Ru", 4.056, 3.902, 23.529], ["Ru", -2.705, 6.244, 23.529], ["Ru", -0.001, 1.56, 23.529], ["Ru", -1.353, 3.902, 23.529], ["Ru", -0.001, 6.244, 23.529], ["Ru", 2.704, 1.56, 23.529], ["Ru", 1.352, 3.902, 23.529], ["Ru", 5.408, -0.001, 25.66], ["Ru", 4.056, 2.34, 25.66], ["Ru", 2.704, 4.682, 25.66], ["Ru", -0.001, -0.001, 25.66], ["Ru", -1.353, 2.34, 25.66], ["Ru", -2.705, 4.682, 25.66], ["Ru", 2.704, -0.001, 25.66], ["Ru", 1.352, 2.34, 25.66], ["Ru", -0.001, 4.682, 25.66], ["Ru", -2.705, 6.229, 15.015], ["Ru", 0.012, 1.567, 15.022], ["Ru", -1.366, 3.909, 15.013], ["Ru", 0.001, 6.243, 15.018], ["Ru", 2.691, 1.567, 15.022], ["Ru", 1.352, 3.888, 15.024], ["Ru", 2.703, 6.243, 15.018], ["Ru", 5.408, 1.558, 15.017], ["Ru", 4.069, 3.909, 15.013], ["Ru", -0.002, 0.003, 12.883], ["Ru", -1.352, 2.34, 12.883], ["Ru", -2.705, 4.685, 12.913], ["Ru", 2.706, 0.003, 12.883], ["Ru", 1.352, 2.342, 12.919], ["Ru", 0.001, 4.685, 12.882], ["Ru", 5.408, 0.0, 12.894], ["Ru", 4.056, 2.34, 12.883], ["Ru", 2.702, 4.685, 12.882], ["Ru", -2.704, 6.245, 10.755], ["Ru", 0.0, 1.56, 10.744], ["Ru", -1.352, 3.902, 10.755], ["Ru", -0.003, 6.242, 10.754], ["Ru", 2.704, 1.56, 10.744], ["Ru", 1.352, 3.902, 10.745], ["Ru", 2.707, 6.242, 10.754], ["Ru", 5.408, 1.564, 10.754], ["Ru", 4.056, 3.902, 10.755], ["Ru", 5.408, 0.0, 17.141], ["Ru", 4.074, 2.338, 17.142], ["Ru", 2.715, 4.703, 17.142], ["Ru", 6.742, 2.338, 17.142], ["Ru", -1.34, 7.013, 17.142], ["Ru", 4.043, 7.013, 17.142], ["Ru", -0.011, 4.703, 17.142], ["Ru", 2.703, 6.244, 19.276], ["Ru", 5.408, 1.559, 19.277], ["Ru", 4.062, 3.905, 19.285], ["Ru", -2.705, 6.237, 19.283], ["Ru", 0.007, 1.565, 19.272], ["Ru", -1.359, 3.905, 19.285], ["Ru", 0.0, 6.244, 19.276], ["Ru", 2.696, 1.565, 19.272], ["Ru", 1.352, 3.892, 19.269], ["Ru", 5.408, -0.001, 21.41], ["Ru", 4.057, 2.341, 21.424], ["Ru", 2.703, 4.684, 21.423], ["Ru", -0.001, 0.0, 21.424], ["Ru", -1.354, 2.341, 21.424], ["Ru", -2.705, 4.684, 21.386], ["Ru", 2.704, 0.0, 21.424], ["Ru", 1.352, 2.342, 21.383], ["Ru", 0.0, 4.684, 21.423], ["Si", 1.352, 2.344, 17.163], ["Si", -2.705, 4.685, 17.167]]}, "run_times": ["r²SCAN relaxation of a bulk crystal, in our DFT code (2 atoms): 7 s on 8 vCPUs (AMD EPYC).", "r²SCAN relaxation of the bulk crystals on their common plane lattice, in our DFT code (2 atoms): 11 s on 8 vCPUs (AMD EPYC).", "search for the stack's forms with the learned potentials PET-MAD-XS and PET-MAD, 4 runs (90 atoms): 1,100 to 2,087 s each on 16 vCPUs (AMD EPYC, Intel Xeon).", "r²SCAN relaxation of the stack, in our DFT code, 8 runs (90 atoms): 213 to 692 s each on 16 vCPUs (AMD EPYC, Intel Xeon).", "r²SCAN single point of a strained bulk crystal, in our DFT code (2 atoms): 19 s on 8 vCPUs (AMD EPYC).", "r²SCAN single point, in our DFT code, 4 runs (36 to 90 atoms): 913 to 1,618 s each on 16 vCPUs (AMD EPYC, Intel Xeon).", "search for the weakest cut with the learned potentials PET-MAD-XS and PET-MAD, 2 runs (90 atoms): 98 to 106 s each on 16 vCPUs (AMD EPYC, Intel Xeon).", "r²SCAN relaxation of one of the parted halves, in our DFT code, 12 runs (36 to 54 atoms): 42 to 319 s each on 16 vCPUs (AMD EPYC, Intel Xeon).", "PBEsol relaxation of a bulk crystal, in our DFT code (2 atoms): 10 s on 8 vCPUs (AMD EPYC).", "PBEsol single point, in our DFT code, 3 runs (36 to 90 atoms): 159 to 702 s each on 16 vCPUs (AMD EPYC, Intel Xeon).", "RPBE relaxation of a bulk crystal, in our DFT code (2 atoms): 7 s on 8 vCPUs (AMD EPYC).", "RPBE single point, in our DFT code, 3 runs (36 to 90 atoms): 452 to 676 s each on 16 vCPUs (Intel Xeon).", "r²SCAN transmission in our DFT code, 2 runs (189 atoms): 1,178 to 2,213 s each on 32 vCPUs (AMD EPYC, Intel Xeon).", "PBEsol transmission in our DFT code (189 atoms): 1,555 s on 32 vCPUs (AMD EPYC 9755).", "LAK transmission in our DFT code (189 atoms): 1,670 s on 32 vCPUs (AMD EPYC)."]}